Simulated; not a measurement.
{"formula": "Sc3NbMn8", "space_group": "P1", "property": "altermagnetism and spin splitting", "method": {"name": "r²SCAN", "program": "dft", "known_error": "Its classing of a given order agreed with a second analysis for all 137 antiferromagnets in our tests, so it is as sure as the calculated order and structure."}, "notes": ["The remaining notes are on the crystal's structure and ground state.", "r²SCAN can give a metal moments that are too large, or that the real one lacks, and can choose the wrong order.", "r²SCAN's large moments on Mn made several metals' volumes over 5% too large in our tests."], "values": {"is_altermagnet": false, "largest_spin_moment_within_a_sphere_μB": 3.47}, "structure": {"cell": {"a": 5.166, "b": 5.177, "c": 8.929, "alpha": 89.28, "beta": 73.41, "gamma": 60.17}, "sites": [["Sc", "1a", 0, 0, 0], ["Sc", "1a", 0.0256, 0.4927, 0.5111], ["Sc", "1a", 0.7519, 0.1273, 0.3786], ["Nb", "1a", 0.7977, 0.6081, 0.8803], ["Mn", "1a", 0.371, 0.0554, 0.1857], ["Mn", "1a", 0.387, 0.5677, 0.1811], ["Mn", "1a", 0.3901, 0.8088, 0.4421], ["Mn", "1a", 0.3905, 0.3122, 0.9409], ["Mn", "1a", 0.3984, 0.0461, 0.7044], ["Mn", "1a", 0.4036, 0.559, 0.6956], ["Mn", "1a", 0.886, 0.5575, 0.1908], ["Mn", "1a", 0.8933, 0.0659, 0.6935]], "relaxed_in": "r²SCAN", "starting_structure": "a calculated one from the Alexandria database"}, "ground_state": {"method": "r²SCAN", "program": "dft", "energy_above_hull_meV_per_atom": 22, "magnetic_order": "antiferromagnetic"}, "notes_on_the_results": {"notes": ["In the calculated order, spins are opposed in all of the Mn1–Mn2 pairs at 2.49 Å and in all of the Mn5–Mn6 pairs at 2.51 Å. An element's sites are numbered as they come in the structure. The real crystal's pattern can be another.", "It isn't an altermagnet, since a translation takes one spin's atoms to the other's, which makes the two spins' bands the same at every k-point. None of the orders that were searched is one.", "The remaining notes are on the crystal's structure and ground state.", "The crystal's relaxation began in space group R3m with 12 atoms in the primitive cell, and didn't keep that symmetry."]}}